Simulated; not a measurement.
{"formula": "Rh6IrPt", "space_group": "P4/mmm", "property": "Bader charges", "method": {"name": "r²SCAN, with Bader's analysis of the density", "program": "our DFT code", "known_error": "In our tests on over 100 crystals, our DFT code's and VASP's mean charges of an element differed by 0.01 e in the median, and by about 0.3 e at most, in perchlorates, where our DFT code's match a calculation with all the electrons."}, "notes": ["A Bader charge is not an oxidation state: in a salt it's usually smaller, and in an alloy it also counts how the atoms share the space.", "Our own script averages the atoms' charges, and gives any maximum of the density on a bond between two like atoms of a non-metal or metalloid to those atoms.", "Electrons between the atoms, as in an electride, count as an atom's unless the density has a maximum there.", "The values leave out spin–orbit coupling."], "values": {"mean_charges_e": {"Rh": 0.08, "Ir": -0.14, "Pt": -0.34}, "mean_basin_volumes_Å3": {"Rh": 13.4, "Ir": 15.2, "Pt": 15.9}}, "structure": {"cell": {"a": 3.82, "c": 7.653}, "sites": [["Rh", "1a", 0, 0, 0], ["Rh", "1b", 0, 0, 0.5], ["Rh", "4i", 0, 0.5, 0.2453], ["Ir", "1c", 0.5, 0.5, 0], ["Pt", "1d", 0.5, 0.5, 0.5]], "relaxed_in": "r²SCAN", "starting_structure": "a calculated one from the Open Quantum Materials Database"}, "ground_state": {"method": "r²SCAN", "program": "our DFT code", "energy_above_hull_meV_per_atom": 0, "magnetic_order": "none"}, "run_times": {"this_property": ["Our DFT code, r²SCAN single point with Bader charges (8 atoms, 810 k-points): 21 s on 4 vCPUs (AMD EPYC)."]}}